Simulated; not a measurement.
{"formula": "NaNiO2", "space_group": "C2/m", "property": "relaxed structure and ground state", "method": {"name": "vdW-DF3-opt2", "program": "VASP 6.6.1", "in_general": "The crystal is relaxed with density functional theory in VASP, a plane-wave PAW code, using vdW-DF3-opt2, a nonlocal van der Waals functional, with spin. DFT starts from a learned potential's guess (PET-MAD or PET-OMat) where that lies near the starting structure, and from the starting structure too where the guess goes far. A few collinear magnetic orders are tried wherever a moment survives, and the relaxation keeps the starting symmetry unless such an order lowers it. All this is at 0 K, for perfectly ordered crystals, without zero-point energy, spin–orbit coupling or a Hubbard U. VASP gives the energies, forces and stresses, and our own optimiser moves the atoms and the cell, with the stress corrected for the finite cutoff.", "caveats": ["This functional's exchange is a GGA's, which makes a magnetic insulator's gap far too narrow, or closes it. In our test rev-vdW-DF2 gave NiCl₂ 1.0 eV, where HSE06 gave 4.2.", "The ground state's runs didn't search the filling of the open d or f shell, so a state of lower energy, perhaps with a gap, may have been missed."]}, "notes": ["This functional's exchange is a GGA's, which makes a magnetic insulator's gap far too narrow, or closes it. In our test rev-vdW-DF2 gave NiCl₂ 1.0 eV, where HSE06 gave 4.2."], "caution": "Some of these results are doubtful; see the notes after them.", "values": {"volume_Å3_per_atom": 9.91, "density_g_per_cm3": 4.76, "formation_energy_eV_per_atom": -1.29, "band_gap_eV": 0.0, "magnetic_order": "ferromagnetic", "net_spin_moment_μB_per_formula_unit": 1.0, "largest_atomic_spin_moment_μB": 0.7}, "structure": {"cell": {"a": 5.399, "b": 2.843, "c": 5.536, "beta": 111.11}, "sites": [["Na", "2a", 0, 0, 0], ["Ni", "2d", 0, 0.5, 0.5], ["O", "4i", 0.2131, 0, 0.6962]], "relaxed_in": "vdW-DF3-opt2", "starting_structure": "a measured one from the Crystallography Open Database", "before_relaxation": {"space_group": "C2/m", "cell": {"a": 5.33, "b": 2.86, "c": 5.59, "beta": 110.5}, "sites": [["Na", "2a", 0, 0, 0], ["Ni", "2d", 0, 0.5, 0.5], ["O", "4i", 0.222, 0, 0.705]]}}, "measured": ["Measured at an unlisted temperature: a = 5.330 Å, b = 2.860 Å, c = 5.590 Å and β = 110.50° (Dyer et al., Journal of the American Chemical Society 76, 1499, 1954; COD 4124638). The relaxed volume is 0.7% smaller. In the measured cell, the relaxed fractional coordinates put every atom within 0.06 Å of its measured place."], "notes_on_the_results": {"notes": ["Relaxed NaNiO₂: space group C2/m, 4 atoms in the primitive cell, 9.91 Å³ per atom, 4.76 g/cm³", "Neighbours: Na has 6 O (4 at 2.32 and 2 at 2.35 Å) [NaO₆ octahedron, angles 76 to 104°]. Ni has 6 O (4 at 1.90 and 2 at 2.19 Å) [NiO₆ octahedron, uneven bonds, angles 83 to 97°]. O has 3 Ni (2 at 1.90 and 1 at 2.19 Å, the nearest two 97° apart) and 3 Na (2 at 2.32 and 1 at 2.35 Å). The shortest Na–Na distance is 2.84 Å, Ni–Ni 2.84 Å and Na–Ni 3.09 Å.", "Formation energy: −1.290 eV per atom, from bcc Na (space group Im-3m), ferromagnetic fcc Ni (space group Fm-3m) and O₂ molecules.", "Magnetism: undecided, since the lowest states are too close to rank with confidence. One has opposed spins and no net moment, and the results here are for another, which is ferromagnetic, with a net moment of 1.00 μB per formula unit (μ₀M = 0.294 T). The moments within atomic spheres, whose radii are about 0.4 of each atom's shortest bond and so grow with it, are Ni 0.70, O 0.12 μB.", "No state is clearly lower than this one, of those found from 13 collinear starts. On the structure relaxed from parallel spins, rougher runs with fewer k-points give the states these energies in meV per Ni, by the share of Ni–Ni pairs that are opposed: none at 2.84 Å, half at 3.05 Å and 2/3 at 5.40 Å, −1.4; none at 2.84 Å, none at 3.05 Å and 2/3 at 5.40 Å, −0.9; none at 2.84 Å, none at 3.05 Å and 1/3 at 5.40 Å, −0.5; parallel, 0; all at 2.84 Å, half at 3.05 Å and 1/3 at 5.40 Å, +4.5. With each relaxed and with the full k-points, the best other state lies 1.0 meV per Ni lower. That is within these runs' error, and here parallel spins are shown. The list leaves out further states, from +0.2 up.", "Band gap (vdW-DF3-opt2): none, as the valence and conduction bands overlap, by at least 0.11 eV. The density of states at the Fermi level, averaged over about 0.1 eV, is 0.06 per eV per atom. Its spin polarisation is 99%, in favour of the majority spin. It is a half-metal: the minority spin has a gap of 0.74 eV, with the Fermi level 0.58 eV above the gap's lower edge."]}, "run_times": {"this_calculation": ["VASP, vdW-DF3-opt2 single point, 15 runs (light settings): from 20 s (4 atoms, 375 k-points) to 99 s (8 atoms, 200 k-points, spin-polarised) on 16 vCPUs, summing to 13 min.", "VASP, vdW-DF3-opt2 single point, 7 runs (16 atoms, spin-polarised): from 1.7 min (100 k-points, light settings) to 13 min (750 k-points) on 32 vCPUs, summing to 25 min.", "The learned potential PET-OMat, finite-difference Hessian to precondition DFT's relaxation, 4 runs: from 9 s (4 atoms) to 11 s (16 atoms) on 4 vCPUs (AMD EPYC), summing to 39 s.", "VASP, vdW-DF3-opt2 relaxation, 3 runs (4 atoms, spin-polarised, 3 steps): from 3.4 min (240 k-points) to 10 min (3,000 k-points) on 16 vCPUs, summing to 17 min.", "VASP, vdW-DF3-opt2 relaxation (16 atoms, 750 k-points, spin-polarised, 3 steps): 29 min on 32 vCPUs (AMD EPYC).", "VASP, vdW-DF3-opt2 single point with band energies (4 atoms, 3,000 k-points, bands at 3,428 k-points, spin-polarised): 8.9 min on 16 vCPUs (Intel Xeon).", "Together these used 39 vCPU-hours."]}}